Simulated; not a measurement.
{"formula": "Mn2O3", "space_group": "Pbca", "property": "relaxed structure and ground state", "method": {"name": "r²SCAN+D4", "program": "dft", "in_general": "The crystal is relaxed with density functional theory in a plane-wave PAW code, using r²SCAN+D4, with spin. That is r²SCAN, a meta-GGA functional, with the D4 correction for dispersion forces. DFT starts from a learned potential's guess (PET-MAD or PET-OMat) where that lies near the starting structure, and from the starting structure too where the guess goes far. A few collinear magnetic orders are tried wherever a moment survives, and the relaxation keeps the starting symmetry unless such an order lowers it. All this is at 0 K, for perfectly ordered crystals, without zero-point energy, spin–orbit coupling or a Hubbard U. D4 adds an attraction between pairs of atoms, whose strength goes by their elements, their numbers of neighbours and their estimated charges, and a term for triples. For many elements the pairs' strength can change abruptly with the number of neighbours, which put steps of up to 40 meV per atom in the energies of their measured crystals as we scaled the cells. Such steps turned up with Be, Na, Mg, K, Ca, Cr, Mn, Fe, Co, Ni, Rb, Sr, Tc, Ru, Pd, In, Sn, Cs, Ba, Eu, Re, Os, Tl and Pb, though seldom with some of them. Smaller ones, of up to about 7 meV per atom, also turned up with some of the other elements, most often Mo and W."}, "notes": ["The dispersion term of r²SCAN+D4 can change abruptly with an atom's number of neighbours. As we scaled measured crystals' cells, this put steps of up to 36 meV per atom in the energies of some with Mn. We didn't check this crystal or its elements' references for such a step. One could make its cell and energy wrong."], "structure": {"cell": {"a": 9.412, "b": 9.437, "c": 9.307}, "sites": [["Mn", "4a", 0, 0, 0], ["Mn", "4b", 0, 0, 0.5], ["Mn", "8c", 0.0115, 0.2457, 0.2182], ["Mn", "8c", 0.2142, 0.0048, 0.753], ["Mn", "8c", 0.2409, 0.7154, 0.0084], ["O", "8c", 0.074, 0.6241, 0.1482], ["O", "8c", 0.0854, 0.1273, 0.8593], ["O", "8c", 0.1182, 0.6469, 0.4203], ["O", "8c", 0.1371, 0.1484, 0.59], ["O", "8c", 0.1428, 0.5822, 0.8773], ["O", "8c", 0.1567, 0.0883, 0.1398]], "relaxed_in": "r²SCAN+D4", "starting_structure": "a measured one from the Crystallography Open Database", "before_relaxation": {"space_group": "Pbca", "cell": {"a": 9.405, "b": 9.423, "c": 9.416}, "sites": [["Mn", "4a", 0, 0, 0], ["Mn", "4b", 0, 0, 0.5], ["Mn", "8c", 0.0059, 0.2475, 0.2152], ["Mn", "8c", 0.2147, 0.0013, 0.753], ["Mn", "8c", 0.2456, 0.7149, 0.0046], ["O", "8c", 0.0805, 0.6276, 0.1492], ["O", "8c", 0.0851, 0.1299, 0.8557], ["O", "8c", 0.1241, 0.6469, 0.4196], ["O", "8c", 0.1343, 0.1471, 0.5869], ["O", "8c", 0.1443, 0.5824, 0.8745], ["O", "8c", 0.1503, 0.0847, 0.133]]}}, "values": {"volume_Å3_per_atom": 10.33, "density_g_per_cm3": 5.07, "formation_energy_eV_per_atom": -2.142, "band_gap_eV": 0.51, "least_direct_gap_eV": 0.53, "magnetic_order": "antiferromagnetic", "net_spin_moment_μB_per_formula_unit": 0.0, "largest_atomic_spin_moment_μB": 3.29}, "measured": ["Measured at an unlisted temperature: a = 9.405 Å, b = 9.423 Å and c = 9.416 Å (Geller, Acta Crystallographica B, 1971; COD 9007520). The relaxed volume is 0.9% smaller. In the measured cell, the relaxed fractional coordinates put every atom within 0.10 Å of its measured place."], "notes_on_the_results": {"notes": ["Relaxed Mn₂O₃: space group Pbca, 80 atoms in the primitive cell, 10.33 Å³ per atom, 5.07 g/cm³", "Neighbours: Mn1 and Mn2 have 6 O at 1.93 to 2.14 Å [MnO₆ octahedron, uneven bonds, angles 83 to 97°]. Mn3, Mn4 and Mn5 have 6 O at 1.83 to 2.35 Å. O1, O4 and O6 have 4 Mn at 1.83 to 2.21 Å. O2, O3 and O5 have 4 Mn (3 at 1.91 to 2.01 and 1 at 2.30 to 2.35 Å). The shortest Mn–Mn distance is 3.05 Å.", "Formation energy: −2.142 eV per atom, from antiferromagnetic δ-Mn (space group Im-3m, not its usual form) and O₂ molecules.", "Magnetism: antiferromagnetic, with no net moment. Spins are opposed in all of the Mn3–Mn4 pairs at 3.05 Å and in none of the Mn3–Mn5 pairs at 3.05 Å. The moments within atomic spheres, whose radii are about 0.4 of each atom's shortest bond and so grow with it, are Mn1 ±3.29, Mn2 ±3.22, Mn3 ±3.19, Mn4 ±3.12, Mn5 ±3.28, O1 ±0.04, O3 ±0.04, O5 ±0.04, O6 ±0.09 μB.", "This is the lowest state found from 44 collinear starts. On the structure relaxed from parallel spins, rougher runs with fewer k-points give the states these energies in meV per Mn, by the share of pairs that are opposed: parallel, 0; none of Mn2–Mn5 at 3.07 Å, 1/4 of Mn1–Mn4 at 3.07 Å, half of Mn3–Mn5 at 3.08 Å, 1/4 of Mn3–Mn4 at 3.09 Å, half of Mn2–Mn3 at 3.55 Å, half of Mn1–Mn3 at 3.57 Å and 1/4 of Mn1–Mn4 at 3.59 Å, +1.1; this order (none of Mn2–Mn5 at 3.07 Å, none of Mn1–Mn4 at 3.07 Å, none of Mn3–Mn5 at 3.08 Å, all of Mn3–Mn4 at 3.09 Å, all of Mn2–Mn3 at 3.55 Å, all of Mn1–Mn3 at 3.57 Å and all of Mn1–Mn4 at 3.59 Å), +2.8; all of Mn2–Mn5 at 3.07 Å, all of Mn1–Mn4 at 3.07 Å, none of Mn3–Mn5 at 3.08 Å, all of Mn3–Mn4 at 3.09 Å, none of Mn2–Mn3 at 3.55 Å, none of Mn1–Mn3 at 3.57 Å and none of Mn1–Mn4 at 3.59 Å, +5.2. With each relaxed and with the full k-points, this state lies 10.2 meV per Mn below parallel spins. The list leaves out further states, from +5.2 up. In the list, the state at 0 is a metal.", "This order ends lower than in the list, after a relaxation that shifts atoms by up to 0.09 Å.", "Band gap (r²SCAN+D4): 0.51 eV, indirect, from a point near k = (0.33, 0, 0.5) to a point near k = (0.03, 0.41, 0.16). The least direct gap is 0.53 eV, at a point near k = (0.42, 0.08, 0.33). Here k is in the reciprocal axes of the conventional cell."]}, "run_times": {"this_calculation": ["The learned potential PET-OMat, first guess at the structure, which DFT may not use (80 atoms): 12 s on 4 vCPUs (Intel Xeon).", "r²SCAN+D4 single point, 56 runs (spin-polarised): from 27 s (80 atoms, 3×3×3 k-mesh, light settings) to 2.9 min (80 atoms, 54 k-points) on 16 vCPUs, summing to 56 min.", "r²SCAN+D4 relaxation, 14 runs (80 atoms, spin-polarised): from 53 s (54 k-points, 2 steps) to 13 min (54 k-points, 12 steps) on 16 vCPUs, summing to 70 min.", "r²SCAN+D4 single point with band energies, 3 runs (80 atoms, 54 k-points, spin-polarised): from 77 s (bands at 15 k-points) to 4.2 min (bands at 49 k-points) on 16 vCPUs, summing to 7.6 min.", "Together these used 35 vCPU-hours."]}}